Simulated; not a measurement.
{"formula": "CuUF6", "space_group": "P-1", "property": "orbital make-up of the electronic states", "method": {"name": "r²SCAN+U (U = 1 eV on uranium), with Löwdin's projections of the states", "program": "dft", "known_error": "We haven't tested it with a U on an f shell, and without a U another choice of orbitals often changes a share by 10 to 60% of itself, and typically moves a centre by 0.1 eV, or by 0.3 for an early metal's d and 0.7 for a metal's p."}, "notes": ["The DFT code projects the states on free atoms' orbitals, made orthogonal by Löwdin's method, and our own script averages over energy, so counts and shares are approximate.", "A shell's centre is the mean energy of the middle 80% of its filled states, over all its element's atoms, and its marks are the means around their 10% and 90% points. Its count includes its share of the bonds, so a formally empty shell has one too.", "What a shell has below the lowest energy that is counted, as in the 2s bands of N, O and F, is left out, so its count can be short.", "Energies are from the valence-band top, and states are counted down to −12 eV. A shell may have gaps between its marks, so its centre is a mean and needn't be a level. Weight in a distant band can pull a mark far out, and the centre too.", "The U lowers the filled states of the shell that it acts on and raises the empty ones, so these figures depend on its size.", "In reality the 5f states of U are much changed by spin–orbit coupling and by correlation, which are left out, so their figures are only a rough guide.", "The shares of the highest filled and the lowest empty state are means over any states that are degenerate with them. Those within 0.3 eV can differ, since a flatter band nearby can outweigh that state.", "The rest of the states lies in shells that aren't named, such as most elements' outer s, or in no orbital, as between the atoms. Most metals' empty p shells aren't projected on, so their neighbours' counts and shares take in part of that weight.", "The d shell of U is wide enough to take in part of the neighbours' states, so its weight in the filled states can be too high.", "The remaining notes are on the crystal's structure and ground state.", "The ground state's moments on uranium are the spins alone, without the orbital moments that spin–orbit coupling brings. The real moments on uranium, and their order, may be quite different, or they may vanish.", "r²SCAN+U can choose the wrong magnetic order, or give one to a crystal that really has none."], "caution": "The crystal's structure or ground state is in some doubt; see the notes after the results.", "values": {"filled_shells": {"Cu 3d": {"electrons_per_atom": 9.2, "centre_eV": -2.54, "lower_mark_eV": -5.8, "upper_mark_eV": -1.4}, "U 6d": {"electrons_per_atom": 1.1, "centre_eV": -5.97, "lower_mark_eV": -7.1, "upper_mark_eV": -4.5}, "U 5f": {"electrons_per_atom": 2.6, "centre_eV": -1.56, "lower_mark_eV": -5.5, "upper_mark_eV": -0.1}, "F 2p": {"electrons_per_atom": 5.5, "centre_eV": -5.27, "lower_mark_eV": -6.7, "upper_mark_eV": -4.1}}, "shares_within_0.3_eV_of_the_valence_band_top_percent": {"U 5f": 81, "Cu 3d": 11, "F 2p": 6, "the rest": 2}, "shares_within_0.3_eV_of_the_conduction_band_bottom_percent": {"Cu 3d": 69, "F 2p": 15, "U 5f": 11, "U 6d": 1, "the rest": 3}, "shares_of_the_highest_filled_state_percent": {"U 5f": 83, "F 2p": 8, "Cu 3d": 6, "the rest": 2}, "shares_of_the_lowest_empty_state_percent": {"Cu 3d": 80, "F 2p": 13, "U 6d": 3, "the rest": 4}, "other_spins_edge_below_the_valence_band_top_eV": 1.67, "other_spins_edge_above_the_conduction_band_bottom_eV": 2.26, "top_and_bottom_have_opposite_spins": false}, "structure": {"cell": {"a": 5.252, "b": 5.17, "c": 6.081, "alpha": 92.67, "beta": 118.33, "gamma": 117.42}, "sites": [["Cu", "1a", 0, 0, 0], ["U", "1g", 0, 0.5, 0.5], ["F", "2i", 0.1311, 0.3686, 0.2359], ["F", "2i", 0.1478, 0.2483, 0.7404], ["F", "2i", 0.5397, 0.9084, 0.7653]], "relaxed_in": "r²SCAN+U (U = 1 eV on uranium)", "starting_structure": "a calculated one, made by putting other elements into a structure from the Materials Project or the Crystallography Open Database and relaxing it with the learned potential PET-OMat"}, "ground_state": {"method": "r²SCAN+U", "program": "dft", "energy_above_hull_meV_per_atom": 61, "magnetic_order": "ferrimagnetic"}, "notes_on_the_results": {"notes": ["The remaining notes are on the crystal's structure and ground state.", "The crystal's relaxation moved far from the starting structure.", "The electrons with a U may settle in several states, and this is the lowest that a search found in this cell.", "The crystal has moments on Cu, which has no U, and in our tests on such compounds so narrow a gap in r²SCAN+U was typically a seventh of HSE06's."]}, "run_times": {"this_property": ["r²SCAN+U single point with density of states (8 atoms, 294 k-points, 1,848-point k-mesh for the density of states, spin-polarised): 1.9 min on 16 vCPUs (Intel Xeon)."]}}